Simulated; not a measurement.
{"formula": "Bi2Te2.267Se0.733", "space_group": "R-3m", "property": "random alloy", "of": {"alloy": "Bi2(Te1-xSex)3", "x": 0.244}, "method": {"name": "r²SCAN+rVV10 on a special quasirandom cell of 75 atoms, at 0 K and without the entropy of mixing; the gap is HSE06's without spin–orbit coupling, self-consistent on one k-point, plus what a dense mesh adds in the end members, and with degenerate band edges averaged", "program": "The DFT code, and icet 4.0 for the arrangement", "known_error": "In our tests on 56 compounds of Tl, Pb or Bi, HSE06 without spin–orbit coupling missed the measured gap by 0.5 eV on average, and was usually too wide; in 15 alloys, mostly of tetrahedral semiconductors, its bowing was 0.2 eV off on average."}, "notes": ["The distances are means over each shared site's 3 or 6 nearest atoms.", "Se is spread evenly over 2 kinds of site, though real atoms may prefer one.", "The formation energy is relative to rhombohedral Bi, trigonal Te and trigonal Se.", "Our list of phases has no other structure of this formula, so none was compared.", "Coordinates of k are in the reciprocal axes of the conventional cell."], "structure": {"cell": {"a": 4.33, "c": 31.091}, "sites": [["Bi", "6c", 0, 0, 0.398], [{"Te": 0.756, "Se": 0.244}, "3a", 0, 0, 0], [{"Te": 0.756, "Se": 0.244}, "6c", 0, 0, 0.2147]], "relaxed_in": "r²SCAN+rVV10", "starting_structure": "one between the relaxed Bi2Te3 and Bi2Se3, both begun in the structure of Bi2Te3, which is a measured one from the Crystallography Open Database"}, "values": {"band_gap_eV": 0.81, "band_gap_with_spin_orbit_eV": null, "gap_type": "direct", "valence_top_at": "Γ", "conduction_bottom_at": "Γ", "gaps_to_the_conduction_edge_at_other_points_eV": {"zone-boundary point k = (0, 0, 1.5)": 1.09}, "bowing_at_this_x_eV": 0.19, "end_members_gaps_in_this_structure_eV": {"Bi2Te3": 0.86, "Bi2Se3": 0.82}, "mixing_energy_meV_per_atom": 8.6, "interaction_parameter_eV_per_shared_site": 0.077, "formation_energy_eV_per_atom": -0.303, "density_g_per_cm3": 7.55, "volume_Å3_per_atom": 33.65, "volume_above_vegards_law_percent": 0.4, "mean_nearest_neighbour_distances_Å": {"Bi–Te": 3.14, "Bi–Se": 3.01}}, "ground_state": {"method": "r²SCAN+rVV10", "program": "dft", "energy_above_hull_meV_per_atom": 19}, "notes_on_the_results": {"notes": ["The gap with spin–orbit coupling has no value, since the coupling may have inverted r²SCAN+rVV10's bands, whose gap is 0.64 eV without it. Taken as it stands, the coupling's change of −0.42 eV would give 0.39 eV.", "Among measured and predicted phases the hull is of Bi2Te2Se (R-3m) and another form of Bi2Te3 (R-3m), and lies 10 meV per atom below the end members in this structure, from which the mixing energy is taken.", "The structure is the supercell's average, in Bi2Te3's symmetry, and the atoms lie up to 0.28 Å from its sites. A learned potential took the relaxation's first steps, and DFT finished it."]}, "run_times": {"this_property": ["r²SCAN+rVV10 single point, 6 runs (5 atoms): from 10 s (100 k-points) to 25 s (100 k-points, spin-polarised) on 4 vCPUs, summing to 1.7 min.", "r²SCAN+rVV10 relaxation, 5 runs (5 atoms): from 28 s (64 k-points, 5 steps) to 77 s (121 k-points, 8 steps) on 4 vCPUs (Intel Xeon), summing to 4.5 min.", "r²SCAN+rVV10 relaxation, 3 runs: from 31 s (5 atoms, 338 k-points, 8 steps) to 24 min (75 atoms, 2×2×2 k-mesh, 5 steps) on 16 vCPUs (Intel Xeon), summing to 25 min.", "r²SCAN+rVV10 single point with band energies, 6 runs (5 atoms): from 8 s (144 k-points, bands at 23 k-points) to 20 s (144 k-points, bands at 94 k-points) on 4 vCPUs, summing to 81 s.", "r²SCAN+rVV10 single point with band energies (75 atoms, 1 k-point, bands at 8 k-points): 9.1 min on 16 vCPUs (Intel Xeon).", "r²SCAN+rVV10+SOC single point with band energies, 3 runs (5 atoms, bands at 6 k-points): from 28 s (100 k-points) to 52 s (15 k-points) on 4 vCPUs (Intel Xeon), summing to 2.1 min.", "r²SCAN+rVV10+SOC single point with band energies (5 atoms, 100 k-points, with a search for the band edges): 66 s on 16 vCPUs (Intel Xeon).", "r²SCAN+rVV10+SOC single point with band energies (75 atoms, 1 k-point, bands at 1 k-point): 14 min on 32 vCPUs (AMD EPYC).", "The learned potential PET-MAD, first guess at the structure, which DFT may not use (5 atoms): 11 s on 4 vCPUs (Intel Xeon).", "The learned potential PET-MAD, relaxations of the shaken end members, with the choice of their supercell (75 atoms): 25 s on 4 vCPUs (Intel Xeon).", "HSE06 single point with band energies, 4 runs (5 atoms, bands at 6 k-points): from 66 s (121 k-points) to 2.5 min (15 k-points) on 16 vCPUs, summing to 6.4 min.", "icet and the learned potential PET-MAD, search for a special quasirandom structure, and its relaxation to start DFT from (75 atoms): 40 s on 4 vCPUs (Intel Xeon).", "HSE06 single point with unfolded bands (75 atoms, 1 k-point, bands at 3 k-points): 15 min on 32 vCPUs (AMD EPYC).", "Together these used 27 vCPU-hours.", "Of these, the runs added for a random alloy's supercell used 27 vCPU-hours.", "Its runs, timed or not, include those on its pure end members."]}}